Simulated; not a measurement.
{"formula": "Mg3Sb2", "space_group": "R-3c", "property": "orbital make-up of the electronic states", "method": {"name": "r²SCAN+rVV10, with Löwdin's projections of the states", "program": "our DFT code", "known_error": "In our tests on 61 crystals, our DFT code and VASP agreed within 0.05 eV on a centre and 1 point on a share nine times in ten, but another choice of orbitals often changes a share by 10 to 60% of itself, and typically moves a centre by 0.1 eV, or by 0.3 for an early metal's d and 0.7 for a metal's p."}, "notes": ["Our DFT code projects the states on free atoms' orbitals, made orthogonal by Löwdin's method, and our own script averages over energy, so counts and shares are approximate.", "A shell's centre is the mean energy of the middle 80% of its filled states, over all its element's atoms, and its marks are the means around their 10% and 90% points. Its count includes its share of the bonds, so a formally empty shell has one too.", "Energies are from the valence-band top, and states are counted down to −17 eV. A shell may have gaps between its marks, so its centre is a mean and needn't be a level. Weight in a distant band can pull a mark far out, and the centre too.", "The shares of the highest filled and the lowest empty state are means over any states that are degenerate with them. Those within 0.3 eV can differ, since a flatter band nearby can outweigh that state.", "These states are calculated without spin–orbit coupling, which would split Sb 5p."], "caution": "Some of these results are doubtful; see the notes after them.", "structure": {"cell": {"a": 7.346, "c": 17.445}, "sites": [["Mg", "18e", 0.2639, 0, 0.25], ["Sb", "12c", 0, 0, 0.1236]], "relaxed_in": "r²SCAN+rVV10", "starting_structure": "a calculated one from the Alexandria database"}, "values": {"filled_shells": {"Sb 5s": {"electrons_per_atom": 1.8, "centre_eV": -9.23, "lower_mark_eV": -9.8, "upper_mark_eV": -6.5}, "Sb 5p": {"electrons_per_atom": 4.9, "centre_eV": -2.27, "lower_mark_eV": -4.2, "upper_mark_eV": -0.8}}, "shares_within_0.3_eV_of_the_valence_band_top_percent": {"Sb 5p": 95, "Sb 5s": 1, "the rest": 5}, "shares_within_0.3_eV_of_the_conduction_band_bottom_percent": {"Sb 5p": 9, "the rest": 91}, "shares_of_the_highest_filled_state_percent": {"Sb 5p": 97, "the rest": 3}, "shares_of_the_lowest_empty_state_percent": {"Sb 5p": 11, "the rest": 89}}, "ground_state": {"method": "r²SCAN+rVV10", "program": "our DFT code", "energy_above_hull_meV_per_atom": 52, "magnetic_order": "none"}, "notes_on_the_results": {"notes": ["The rest of the states lies in shells that aren't named, such as most elements' outer s, or in no orbital, as between the atoms. At the conduction-band bottom it is so large that the named shells are a poor description. Most metals' empty p shells aren't projected on, so their neighbours' counts and shares take in part of that weight.", "The remaining notes are on the crystal's structure and ground state.", "The crystal lies 52 meV per atom above another structure of this formula, one from the Materials Project in space group Ia-3.", "Another structure of this formula, a measured one (COD 1539534) in space group P-3m1, lies 45 meV per atom below the crystal.", "In r²SCAN+rVV10, a gap as narrow as this crystal's is often half the real one, or less."]}, "run_times": {"this_property": ["Our DFT code, r²SCAN+rVV10 single point with density of states (10 atoms, 5×5×5 k-mesh, 10×10×10 k-mesh for the density of states): 24 s on 16 vCPUs (Intel Xeon)."]}}